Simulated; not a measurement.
{"material": "amorphous C₅₈Si₄₂ at 2.582 g/cm³", "family": "covalent amorphous films", "design": {"base": "Si", "second": "C", "second_percent": 58, "third": null, "third_percent": 0, "fourth": null, "fourth_percent": 0, "packing": 97}, "nominal_atomic_percent": {"C": 58.0, "Si": 42.0}, "method": "One cell of this glass, which learned potentials quenched from the melt and DFT then relaxed. One cell's values scatter about the glass's. Springs hindered gas molecules from forming while it was hot, and where there is Si they also hinder any O from bonding to C or H. The density is an input. So fast a quench leaves far more dangling bonds than a real film has, and the composition may really crystallise or unmix. VASP then calculated the cells in r²SCAN+rVV10 at one k-point, without spin. A cell counts as relaxed if no force is over 0.15 eV/Å. A learned potential proposes how the ions follow a strain or a field, and directions in which it slides are pinned. That can leave one cell's modulus a fifth too high. The moduli are Voigt's averages, an upper bound. Neighbours are counted within 0.4 Å of the sum of their covalent radii but not across four-membered rings, and their means are over the atoms other than hydrogen. The mean bond length averages each kind of bond's median, and leaves out bonds to hydrogen. The formation energy is from the elements' crystals and molecules, whose runs had their own cutoff and k-meshes, with no correction. The electrons' responses are plain r²SCAN's. The spectrum is of independent electrons on a finer mesh, with the empty bands raised by HSE06's shift. The index is at 633 nm, from ε∞ in a finite field, with that spectrum's dispersion. A defect's absorption can pull a cell's index below √ε∞.", "check_against_measurements": {"summary": "Against measurements on deposited films, at their measured densities, this method's mean error, and its root-mean-square error in a change, were: Young's modulus 15% high and 31% (9 cases, and 4 with no value); index 31% high and 76% (10 cases, and 7 with no value); dielectric constant κ 4% low and 23% (13 cases, and 1 with no value). Over amorphous materials of all sorts, they were 1% high and 2% for 50 bond lengths, and 1% high and 13% for 53 coordination numbers. The index did no better than predicting no change. No formation energy or thermal conductivity was compared.", "properties": {"Young's modulus": {"bar": "missed, with an error in a change of 31%, against a bar of 22% and 143% for predicting no change", "least_change_taken_as_resolved": "37%"}, "dielectric constant κ": {"bar": "missed, with an error in a change of 23%, against a bar of 15% and 40% for predicting no change", "least_change_taken_as_resolved": "27%"}, "mean bond length": {"bar": "missed, with an error in a change of 2.7% among films, against a bar of 2% and 22% for predicting no change", "least_change_taken_as_resolved": "4%"}, "mean coordination number": {"bar": "missed, with an error in a change of 13% (15% among films), against a bar of 10% and 69% for predicting no change", "least_change_taken_as_resolved": "17%"}}, "failed": {"refractive index": "an error in a change of 76%, against a bar of 3.5% and 18% for predicting no change"}}, "atoms_in_the_cell": {"C": 58, "Si": 42}, "density_g_per_cm3": 2.582, "youngs_modulus_gpa": 251.155, "mean_coordination": 3.82, "mean_bond_length_angstrom": 1.889, "formation_energy_ev_per_atom": 0.337, "pressure_gpa": -12.114, "bulk_modulus_gpa": 121.894, "shear_modulus_gpa": 108.575, "hse06_gap_between_levels_at_gamma_ev": 0.517, "failures": ["It gave no response to a field. Its gap in r²SCAN is under 0.25 eV, which is too narrow for a finite field."], "structure_from_the_learned_potential": {"cubic_cell_side_angstrom": 10.646, "positions_angstrom": {"C": [[5.221, 4.884, 0.434], [7.66, 7.05, 10.594], [9.934, 5.525, 4.663], [4.34, 9.962, 2.508], [5.042, 3.828, 3.435], [4.542, 10.109, 9.192], [6.97, 9.107, 1.284], [6.36, 1.501, 0.274], [4.325, 1.176, 5.064], [8.588, 0.252, 5.439], [2.968, 7.026, 1.028], [7.908, 8.783, 2.389], [8.779, 7.723, 2.294], [7.521, 3.272, 5.089], [2.34, 4.658, 3.669], [10.198, 8.233, 5.378], [3.358, 2.484, 1.29], [6.784, 8.259, 0.189], [6.073, 9.234, 5.259], [7.845, 3.735, 9.455], [6.6, 3.487, 6.349], [9.737, 0.994, 10.061], [1.217, 10.48, 6.149], [2.644, 5.544, 8.636], [10.334, 6.826, 0.247], [0.963, 9.508, 10.567], [2.388, 1.591, 0.902], [2.523, 8.071, 6.761], [8.675, 5.414, 1.545], [9.601, 0.217, 2.526], [0.032, 2.451, 4.478], [8.852, 6.826, 1.008], [7.592, 4.902, 2.422], [3.048, 1.483, 4.282], [9.295, 6.397, 7.92], [7.8, 3.453, 2.426], [4.563, 2.477, 9.107], [7.332, 6.308, 5.47], [9.523, 4.386, 1.243], [4.955, 7.003, 8.78], [7.286, 8.906, 8.071], [3.218, 10.254, 8.952], [4.207, 5.426, 6.26], [9.017, 3.093, 1.715], [2.126, 8.56, 3.492], [1.081, 7.613, 2.778], [4.199, 2.855, 7.881], [9.354, 2.929, 7.289], [6.485, 1.038, 7.546], [1.6, 3.305, 6.547], [1.239, 5.615, 8.887], [6.202, 6.079, 8.405], [4.967, 6.749, 3.412], [0.427, 4.418, 9.166], [1.305, 1.071, 1.776], [6.626, 0.765, 3.24], [0.421, 1.269, 9.162], [0.542, 9.021, 9.107]], "Si": [[1.553, 1.632, 5.442], [5.269, 10.498, 4.189], [5.218, 2.038, 6.489], [5.647, 0.982, 9.231], [6.202, 7.575, 4.688], [0.348, 5.043, 0.403], [4.822, 2.984, 0.23], [10.405, 1.799, 2.746], [3.797, 8.095, 2.567], [0.027, 7.146, 9.064], [7.773, 7.239, 8.561], [1.611, 8.697, 5.349], [3.111, 4.204, 7.313], [7.117, 10.089, 6.639], [10.028, 9.985, 6.131], [6.74, 5.24, 9.989], [0.748, 4.196, 4.828], [8.138, 4.958, 4.414], [6.091, 5.287, 6.676], [10.479, 0.04, 0.955], [8.245, 2.215, 0.033], [5.759, 8.685, 9.161], [9.95, 10.378, 8.569], [1.977, 9.442, 7.769], [3.556, 6.805, 7.445], [0.443, 2.806, 8.061], [5.678, 5.231, 2.307], [4.061, 5.262, 4.404], [6.591, 2.612, 3.574], [10.109, 7.369, 3.662], [9.076, 2.202, 5.537], [2.567, 10.622, 2.973], [1.971, 0.522, 10.024], [6.006, 0.087, 1.616], [7.546, 2.696, 7.788], [3.925, 6.141, 10.21], [9.286, 6.708, 6.058], [1.893, 5.828, 2.183], [8.206, 10.413, 3.539], [3.367, 3.043, 3.102], [1.164, 7.923, 0.921], [9.297, 4.523, 8.439]]}}, "structure_relaxed_by_dft": {"cubic_cell_side_angstrom": 10.646, "positions_angstrom": {"C": [[5.195, 4.892, 0.424], [7.65, 7.035, 10.592], [9.954, 5.535, 4.652], [4.333, 9.951, 2.473], [5.058, 3.83, 3.437], [4.549, 10.103, 9.216], [6.939, 9.106, 1.29], [6.36, 1.537, 0.3], [4.336, 1.163, 5.012], [8.582, 0.253, 5.447], [2.969, 7.035, 1.02], [7.883, 8.783, 2.415], [8.765, 7.729, 2.311], [7.556, 3.264, 5.086], [2.356, 4.664, 3.677], [10.192, 8.246, 5.394], [3.339, 2.479, 1.316], [6.755, 8.263, 0.195], [6.045, 9.202, 5.285], [7.85, 3.742, 9.478], [6.615, 3.478, 6.345], [9.682, 0.984, 10.062], [1.227, 10.471, 6.15], [2.639, 5.529, 8.621], [10.336, 6.843, 0.255], [0.987, 9.514, 10.559], [2.374, 1.584, 0.9], [2.543, 8.065, 6.738], [8.683, 5.424, 1.525], [9.573, 0.237, 2.515], [0.046, 2.444, 4.477], [8.846, 6.835, 1.006], [7.585, 4.891, 2.356], [3.078, 1.459, 4.29], [9.307, 6.381, 7.914], [7.829, 3.458, 2.421], [4.548, 2.472, 9.116], [7.333, 6.29, 5.447], [9.56, 4.402, 1.259], [4.965, 7.005, 8.764], [7.31, 8.911, 8.092], [3.204, 10.245, 8.953], [4.203, 5.411, 6.264], [9.085, 3.11, 1.758], [2.136, 8.556, 3.491], [1.068, 7.626, 2.774], [4.185, 2.842, 7.877], [9.351, 2.927, 7.299], [6.491, 1.024, 7.577], [1.591, 3.31, 6.541], [1.245, 5.6, 8.893], [6.22, 6.066, 8.382], [4.971, 6.743, 3.397], [0.423, 4.419, 9.166], [1.276, 1.091, 1.772], [6.599, 0.792, 3.264], [0.423, 1.254, 9.126], [0.527, 9.019, 9.092]], "Si": [[1.537, 1.621, 5.462], [5.267, 10.416, 4.169], [5.26, 2.054, 6.516], [5.632, 0.971, 9.262], [6.211, 7.557, 4.66], [0.376, 5.082, 0.443], [4.808, 2.991, 0.244], [10.393, 1.838, 2.732], [3.799, 8.074, 2.543], [0.006, 7.156, 9.076], [7.782, 7.232, 8.561], [1.614, 8.696, 5.344], [3.105, 4.188, 7.315], [7.118, 10.076, 6.655], [10.023, 9.998, 6.158], [6.73, 5.26, 9.988], [0.756, 4.198, 4.835], [8.172, 4.948, 4.423], [6.088, 5.279, 6.663], [10.472, 0.054, 0.936], [8.232, 2.23, 0.025], [5.765, 8.682, 9.156], [9.953, 10.398, 8.576], [1.973, 9.4, 7.785], [3.559, 6.798, 7.442], [0.445, 2.798, 8.07], [5.668, 5.235, 2.291], [4.073, 5.274, 4.409], [6.606, 2.636, 3.581], [10.096, 7.388, 3.666], [9.09, 2.187, 5.537], [2.566, 10.593, 2.955], [1.967, 0.532, 10.005], [5.982, 0.1, 1.611], [7.555, 2.679, 7.806], [3.936, 6.157, 10.208], [9.288, 6.714, 6.048], [1.906, 5.84, 2.188], [8.203, 10.406, 3.563], [3.363, 3.083, 3.104], [1.164, 7.935, 0.919], [9.286, 4.526, 8.455]]}}, "run_times": ["melt and quenches on learned NEPs in LAMMPS, and an anneal on PET-MAD-S 1.6, 6 runs (100 atoms): 3,780 to 3,918 s each on 4 vCPUs (Intel Xeon).", "r²SCAN+rVV10 relaxation in VASP, 6 runs (100 atoms): 215 to 1,073 s each on 16 vCPUs (AMD EPYC, Intel Xeon).", "r²SCAN response to a field in VASP, with no result, 2 runs: 40 to 88 s each on 16 vCPUs (AMD EPYC, Intel Xeon).", "r²SCAN+rVV10 elastic constants in VASP, 6 runs (100 atoms): 512 to 1,295 s each on 16 vCPUs (AMD EPYC, Intel Xeon).", "HSE06 levels in VASP, 4 runs (100 atoms): 60 to 589 s each on 16 vCPUs (AMD EPYC, Intel Xeon).", "r²SCAN optical spectrum in VASP, 4 runs (100 atoms): 371 to 543 s each on 16 vCPUs (AMD EPYC, Intel Xeon).", "r²SCAN response to a field in VASP, 2 runs (100 atoms): 1,286 to 1,541 s each on 16 vCPUs (AMD EPYC).", "r²SCAN+rVV10 force constants in VASP, 2 runs (100 atoms): 473 to 701 s each on 16 vCPUs (AMD EPYC)."]}